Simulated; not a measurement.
{"formula": "Co2Rh9Ir", "space_group": "P4/mmm", "property": "Bader charges", "method": {"name": "r²SCAN, with Bader's analysis of the density", "program": "our DFT code", "known_error": "In our tests on over 100 crystals, our DFT code's and VASP's mean charges of an element differed by 0.01 e in the median, and by about 0.3 e at most, in perchlorates, where our DFT code's match a calculation with all the electrons."}, "notes": ["Sites are numbered by element in the order of the structure's list, and are given only where an element's atoms differ by 0.05 e or more.", "A Bader charge is not an oxidation state: in a salt it's usually smaller, and in an alloy it also counts how the atoms share the space.", "Our own script averages the atoms' charges, and gives any maximum of the density on a bond between two like atoms of a non-metal or metalloid to those atoms.", "Electrons between the atoms, as in an electride, count as an atom's unless the density has a maximum there.", "The values leave out spin–orbit coupling.", "The remaining notes are on the crystal's structure and ground state.", "r²SCAN puts the magnetic metals Cr, Fe and Co too low in energy beside many of their compounds, so one that has been made can seem unstable, most of all where that element is among its competing phases.", "r²SCAN can give a metal moments that are too large, or that the real one lacks, and can choose the wrong order."], "values": {"mean_charges_e": {"Co": 0.49, "Rh": -0.09, "Ir": -0.14}, "charges_of_unlike_sites_e": {"Rh1": 0.04, "Rh2": -0.17, "Rh3": -0.17, "Rh4": -0.05}, "mean_basin_volumes_Å3": {"Co": 10.2, "Rh": 14.0, "Ir": 15.1}}, "structure": {"cell": {"a": 3.79, "c": 11.238}, "sites": [["Co", "2g", 0, 0, 0.3379], ["Rh", "1c", 0.5, 0.5, 0], ["Rh", "2e", 0, 0.5, 0.5], ["Rh", "2h", 0.5, 0.5, 0.3339], ["Rh", "4i", 0, 0.5, 0.1697], ["Ir", "1a", 0, 0, 0]], "relaxed_in": "r²SCAN", "starting_structure": "a calculated one from the Alexandria database"}, "ground_state": {"method": "r²SCAN", "program": "our DFT code", "energy_above_hull_meV_per_atom": 32, "magnetic_order": "antiferromagnetic"}, "run_times": {"this_property": ["Our DFT code, r²SCAN single point with Bader charges (24 atoms, 324 k-points, spin-polarised): 2.4 min on 16 vCPUs (Intel Xeon)."]}}